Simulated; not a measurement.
{"material": "P4/nmm CuMnAs(001) on I4/mcm Ir₃Si(001)", "family": "joints between two conductors", "design": {"substrate": "Ir3Si", "film": "CuMnAs", "fit": 1}, "method": "One abrupt interface between two stoichiometric slabs in vacuum, at 0 K, with the film strained to the substrate. Indices are on the axes of each space group's standard setting. Each crystal was relaxed beforehand in r²SCAN+rVV10 in VASP. The learned potential PET-MAD ranked its faces and endings, and with D3 chose the arrangement, and but for magnetic metals and some other magnets set the film's thinning and inner displacements and each slab's far face, which DFT holds as they are. r²SCAN+rVV10 in our DFT code (PAW, 480 eV, dipole correction) relaxed up to 6 Å on each side of the interface, and the same atoms of each slab alone, for up to three pairs of endings. The values are those of the pair with the highest work of separation less the cost of its two cuts, which is the potential's less what the bare slabs gain in DFT.", "check_against_measurements": {"summary": "The works were compared with published values for 30 pairs. The 6 pairs of solid elements, whose values rest on estimated surface energies, were 0.27 J/m² off (root mean square), but the 24 of a metal on a carbide, nitride or boride, mostly measured as liquid drops and then raised by 28% (the median by which the solid metals' calculated surface energies exceed their liquids' measured surface tensions), were 1.3 J/m² too high on average, and their differences hardly beat predicting none (1.15 against 1.26 J/m²). The work functions of 41 faces, nearly all of elements, were 0.31 eV off, and 0.11 eV too low on average. Works between other compounds, and the distance, are unchecked. About a fifth of the library was added after this comparison: most of its magnets, ordered alloys and semimetals, every crystal of over 24 atoms, and those with Pr, Nd or a noble gas.", "properties": {"work of separation": {"bar": "missed, with an error in a change of 1.18 J/m², against a bar of 0.45 and 1.44 for predicting no change", "least_change_taken_as_resolved": "1.45 J/m²"}, "contact potential": {"bar": "missed, with an error in a change of 0.41 eV, against a bar of 0.30 and 0.82 for predicting no change", "least_change_taken_as_resolved": "0.45 eV"}}}, "warnings": ["r²SCAN often makes a magnetic metal's moments too large, as it may CuMnAs's.", "Nothing tests how far the two crystals would react in time, or whether this interface could be grown. Other faces, endings or oxygen contents can give very different values."], "substrate": {"formula": "Ir3Si", "space_group": "I4/mcm", "lattice_lengths_A": [5.228, 5.228, 7.962], "face": "(001)", "cells_in_the_ending": 1, "outer_planes_before_relaxing": "Ir₄, Ir₂Si₂ at 2.0 Å", "on_the_relaxed_bare_face": "each element's outermost atom lies at a depth of 0.0 Å for Ir and 1.9 Å for Si", "bare_work_function_eV": 5.33}, "film": {"formula": "CuMnAs", "space_group": "P4/nmm", "lattice_lengths_A": [3.777, 3.777, 6.269], "face": "(001)", "cells_in_the_ending": 1, "outer_planes_before_relaxing": "Cu₂, As at 1.7 Å, Mn at 2.1 Å", "on_the_relaxed_bare_face": "each element's outermost atom lies at a depth of 0.0 Å for Cu, 1.6 Å for As and 2.1 Å for Mn", "space_group_note": "The group is that without the spins. The cell was relaxed in a magnetic order of lower symmetry.", "note": "The lattice lengths are the unstrained crystal's, and the bare levels the strained film's.", "bare_work_function_eV": 4.91}, "fit": "2 cells of CuMnAs(001) on 1 of Ir₃Si(001), with [1-10] along [100], in 27.3 Å² and 48 atoms; the film is strained by −2.1% and −2.1% in the plane and +2.3% along its normal", "values": {"work_of_separation_J_per_m2": 4.93, "shortest_distance_across_A": 2.53, "contact_potential_eV": -0.42}, "standard_errors": {"work_of_separation_J_per_m2": 0.25, "contact_potential_eV": 0.25, "shortest_distance_across_A": 0.04}, "definitions": {"work_of_separation_J_per_m2": "The energy to part the interface into two relaxed slabs, with the film still strained.", "shortest_distance_across_A": "The shortest distance between an atom of the substrate and one of the film.", "contact_potential_eV": "The film's work function less the substrate's, on the bare faces that join.", "standard_errors": "Rough allowances for tied endings, a field in a slab, charge in r²SCAN's bands or a semimetal's gap on the k-mesh. They aren't statistical, and leave out the method's own error."}, "search": ["the learned potential PET-MAD, with D3's dispersion, relaxed 32 placings of 4 pairs of endings, and has a work of separation of 5.07 J/m² for this one", "Ir₃Si ends, before relaxing and in one cell of its face, in Ir₄, Ir₂Si₂ at 2.0 Å", "CuMnAs ends, before relaxing and in one cell of its face, in Cu₂, As at 1.7 Å, Mn at 2.1 Å", "the potential has no spin, and was given Ti in place of Mn", "in the search, magnetic CuMnAs kept its bulk's structure throughout"], "other_endings": ["in the same DFT with Ir₃Si ending in Ir₂Si₂, Ir₄ at 2.0 Å, which ranks 0.48 J/m² behind: contact potential +0.07 eV and work of separation 4.44 J/m², with a bare work function of 4.84 eV for Ir₃Si and Cu–Si nearest across (its joined cell's furthest atom, of As, moved 0.07 Å)", "in the same DFT with CuMnAs ending in As, Mn at 0.5 Å, Mn at 2.5 Å, As at 3.0 Å, which ranks 1.19 J/m² behind: contact potential −0.05 eV and work of separation 3.79 J/m², with a bare work function of 5.29 eV for CuMnAs and As–Ir nearest across (its joined cell's furthest atom, of Mn, moved 0.09 Å)", "another pair of endings ties with the first, in this ranking or in the potential's alone, so its values could have come first"], "bonding": "shortest distance across 2.53 Å (Cu–Ir, the film's atom first); contacts within 1.17 times their covalent radii and 0.7 Å of both atoms' shortest: Cu–Ir 58.5 per nm² at 2.53–3.14 Å", "magnetism": ["bulk CuMnAs is antiferromagnetic, with 4.0 µB on Mn, which came lowest from 8 collinear starts in VASP's r²SCAN before it was relaxed, by 18 meV for each magnetic atom; longer and non-collinear orders weren't tried, and the real crystal's may differ", "in our DFT code's spheres, which differ from VASP's, its magnetic atoms nearest the interface have 3.9 µB on Mn, against 3.8 µB on Mn at the bare face; inside the slab they have 3.9 µB on Mn", "CuMnAs's cells are counted as magnetic ones, and its slab's moments needn't cancel", "with spins started as in the bulk, the joined cell has 0.1 µB, and its parts 0.7"], "moments_of_the_structures_atoms_bohr_magnetons": [-0.0, -0.0, -0.0, -0.0, -0.0, -0.0, -0.0, -0.0, -0.0, -0.0, -0.0, 0.0, -0.01, -0.01, -0.0, -0.0, -0.01, -0.01, 0.0, 0.0, 0.02, 0.02, -0.02, -0.02, -0.09, 4.0, -3.89, 0.04, 0.01, 0.01, -0.0, 3.86, -3.86, 0.01, -0.01, 0.0, -0.09, 4.0, -3.89, 0.04, 0.01, 0.01, -0.0, 3.86, -3.86, 0.01, -0.0, 0.0], "structure": {"cell_A": [[5.228, 0.0, 0.0], [0.0, 5.228, 0.0], [0.0, 0.0, 38.4]], "symbols": "Ir Ir Si Si Ir Ir Ir Ir Ir Ir Si Si Ir Ir Ir Ir Ir Ir Si Si Ir Ir Ir Ir As Mn Mn As Cu Cu As Mn Mn As Cu Cu As Mn Mn As Cu Cu As Mn Mn As Cu Cu", "substrate_atoms": 24, "positions_from_the_learned_potential_A": [[2.62, 2.61, 7.7], [5.23, 5.22, 7.7], [2.62, 5.23, 7.67], [0.0, 2.61, 7.67], [4.25, 1.63, 9.68], [0.98, 3.59, 9.68], [3.59, 4.24, 9.68], [1.63, 0.98, 9.68], [0.0, 0.0, 11.65], [2.61, 2.61, 11.65], [5.23, 2.61, 11.65], [2.61, 5.23, 11.65], [1.64, 4.26, 13.64], [3.58, 0.97, 13.65], [0.97, 1.64, 13.64], [4.25, 3.59, 13.64], [2.62, 2.62, 15.61], [0.0, 5.22, 15.62], [2.62, 5.22, 15.65], [0.01, 2.62, 15.61], [4.24, 1.63, 17.55], [1.0, 3.61, 17.56], [3.62, 4.23, 17.59], [1.62, 1.0, 17.57], [1.3, 1.31, 30.73], [1.3, 3.93, 30.25], [1.3, 1.31, 28.19], [1.3, 3.93, 27.71], [2.61, 0.01, 26.01], [5.22, 0.01, 26.01], [1.3, 1.31, 24.32], [1.3, 3.93, 23.83], [1.3, 1.31, 21.78], [1.3, 3.93, 21.29], [2.61, 0.01, 19.6], [5.22, 0.01, 19.6], [3.91, 3.93, 30.73], [3.91, 1.31, 30.25], [3.91, 3.93, 28.19], [3.91, 1.31, 27.71], [5.22, 2.62, 26.01], [2.61, 2.62, 26.01], [3.91, 3.93, 24.32], [3.91, 1.31, 23.83], [3.91, 3.93, 21.78], [3.91, 1.31, 21.29], [5.22, 2.62, 19.6], [2.61, 2.62, 19.6]], "relaxed_positions_A": [[2.62, 2.61, 7.7], [5.23, 5.22, 7.7], [2.62, 5.23, 7.67], [0.0, 2.61, 7.67], [4.25, 1.63, 9.68], [0.98, 3.59, 9.68], [3.59, 4.24, 9.68], [1.63, 0.98, 9.68], [0.0, 0.0, 11.65], [2.61, 2.61, 11.65], [5.23, 2.61, 11.65], [2.61, 5.23, 11.65], [1.65, 4.26, 13.64], [3.58, 0.96, 13.64], [0.97, 1.65, 13.64], [4.26, 3.58, 13.64], [2.61, 2.61, 15.62], [-0.0, 5.23, 15.62], [2.62, 5.23, 15.64], [0.0, 2.62, 15.63], [4.25, 1.64, 17.57], [0.98, 3.59, 17.57], [3.6, 4.24, 17.58], [1.63, 0.99, 17.57], [1.3, 1.31, 30.7], [1.3, 3.92, 30.22], [1.3, 1.31, 28.16], [1.3, 3.92, 27.68], [2.61, 0.0, 25.98], [5.22, 0.0, 25.98], [1.3, 1.31, 24.26], [1.29, 3.92, 23.79], [1.32, 1.3, 21.73], [1.29, 3.91, 21.3], [2.61, 0.0, 19.69], [5.23, 0.0, 19.5], [3.91, 3.92, 30.7], [3.91, 1.31, 30.22], [3.91, 3.92, 28.16], [3.91, 1.31, 27.68], [5.22, 2.62, 25.98], [2.61, 2.62, 25.98], [3.91, 3.93, 24.26], [3.92, 1.32, 23.79], [3.9, 3.94, 21.74], [3.93, 1.32, 21.3], [5.22, 2.62, 19.69], [2.61, 2.61, 19.5]], "largest_force_eV_per_A": 0.038}, "run_times": ["structure search with the learned potential PET-MAD and D3 (48 atoms): 113 s on 16 vCPUs (Intel Xeon).", "r²SCAN+rVV10 relaxation of a slab in our DFT code, 7 runs (24 to 48 atoms): 60 to 617 s each on 16 vCPUs (Intel Xeon).", "r²SCAN+rVV10 single point of a slab in our DFT code, 7 runs (24 to 48 atoms): 27 to 240 s each on 16 vCPUs (AMD EPYC, Intel Xeon)."]}